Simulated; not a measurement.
{"formula": "Zr4CN", "space_group": "Imma", "property": "magnetic ground state among collinear orders", "method": {"name": "r²SCAN", "program": "dft", "known_error": "On metals with no moment on V to Ni or in an f shell in our tests, it told rightly whether a magnet has a net moment or is an antiferromagnet in 4 of 7, gave moments to 7 of 18 that have no magnetic order, and made weak magnets' moments several times too large. Its competing phases and elements may have used one too. Put on one zero, their energies agreed within 0.13 meV per atom in nine of ten, but about one magnetic run in fifty ended in another state."}, "notes": ["The moments are spins alone, and a site's is that within a sphere whose radius is about 0.4 of its atom's shortest bond.", "A label such as Zr1 counts that element's sites, in the structure's order.", "The polarisation is averaged over about 0.1 eV."], "caution": "Some of these results are doubtful; see the notes after them.", "structure": {"cell": {"a": 6.603, "b": 6.585, "c": 9.294}, "sites": [["Zr", "8h", 0, 0.0087, 0.2447], ["Zr", "8i", 0.2367, 0.25, 0.0049], ["C", "4c", 0.25, 0.25, 0.25], ["N", "4a", 0, 0, 0]], "relaxed_in": "r²SCAN", "starting_structure": "a calculated one from the Alexandria database"}, "values": {"magnetic_order": "ferromagnetic", "kind_of_order_is_decided_in_this_method": false, "net_moment_μB_per_formula_unit": 0.44, "magnetisation_T": 0.05, "site_moments_μB": {"Zr1": 0.04, "Zr2": 0.04}, "spin_polarisation_at_fermi_level_percent": 34, "list_of_orders": [{"order": "parallel spins", "energy_meV_per_magnetic_atom": 0}, {"order": "no moments", "energy_meV_per_magnetic_atom": 3.9}]}, "ground_state": {"method": "r²SCAN", "program": "dft", "energy_above_hull_meV_per_atom": 42}, "notes_on_the_results": {"notes": ["By their coarse meshes of k-points, the list's energies can be several meV off.", "Another structure of this formula, one from Alexandria in space group I4_1md, lies 8 meV per atom below the crystal.", "The magnetic order is undecided, since the lowest states are too close to rank with confidence. One of them has no moments, and the values are for another. The pairs that N bridges at over 140° are Zr–N–Zr at 4.54 Å (180°). DFT often gives a metal weak moments that the real one lacks, so this one's may not be real.", "No state is clearly lower than this one, of those found from eight collinear starts. The list's distances and energies, per Zr, are from rougher runs with fewer k-points, on the structure relaxed from parallel spins. With the two compared states relaxed and with the full k-points, the best other state lies 3.9 meV per Zr higher. One rougher run, whose opposed spins are slight within the atomic spheres, ended 2.6 meV per Zr above parallel spins, and isn't counted among the other states."]}}